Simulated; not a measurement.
{"formula": "AgCrHfS4", "space_group": "P2", "property": "magnetic ground state among collinear orders", "method": {"name": "r²SCAN", "program": "dft", "known_error": "On insulators without a U in our tests, it told rightly whether a magnet has a net moment or is an antiferromagnet in 124 of 135, missed measured ordered moments by 0.4 μB on average, and gave an order to 9 of 22 that really have none. Its competing phases and elements may have used any of our builds. Put on one zero, their energies agreed within 0.13 meV per atom in nine of ten, but about one magnetic run in fifty ended in another state."}, "notes": ["The moments are spins alone, and a site's is that within a sphere whose radius is about 0.4 of its atom's shortest bond.", "A label such as Cr1 counts that element's sites, in the structure's order.", "The values with spin–orbit coupling rest on a further run, with no atom moved and the spins started along c. All the others leave it out."], "caution": "Some of these results are doubtful; see the notes after them.", "structure": {"cell": {"a": 6.168, "b": 7.142, "c": 6.551, "beta": 95.52}, "sites": [["Ag", "1a", 0, 0, 0], ["Ag", "1a", 0, 0.4368, 0], ["Cr", "1b", 0, 0.0279, 0.5], ["Cr", "1d", 0.5, 0.2828, 0.5], ["Hf", "1b", 0, 0.5193, 0.5], ["Hf", "1d", 0.5, 0.7915, 0.5], ["S", "2e", 0.1822, 0.7843, 0.7202], ["S", "2e", 0.1972, 0.2664, 0.7116], ["S", "2e", 0.3055, 0.0431, 0.2918], ["S", "2e", 0.3197, 0.5248, 0.282]], "relaxed_in": "r²SCAN", "starting_structure": "a calculated one from the Alexandria database"}, "values": {"magnetic_order": "antiferromagnetic", "kind_of_order_is_decided_in_this_method": true, "net_moment_μB_per_formula_unit": 0.0, "site_moments_μB": {"Cr1": [2.75, -2.75], "Cr2": [2.75, -2.75], "S2": [0.03, -0.03], "S3": [0.04, -0.04]}, "with_spin_orbit": {"sizes_of_spin_moments_μB": {"Cr": 2.75}}, "without_it_on_the_same_k_points": {"sizes_of_spin_moments_μB": {"Cr": 2.75}}, "list_of_orders": [{"order": "the ground state's order (spins opposed in none of the Cr1–Cr2 pairs at 3.58 Å, all at 6.15 Å and none of the Cr1–Cr1 pairs at 6.55 Å)", "energy_meV_per_magnetic_atom": -3.4}, {"order": "spins opposed in none of the Cr1–Cr2 pairs at 3.58 Å, all at 6.15 Å and all of the Cr1–Cr1 pairs at 6.55 Å", "energy_meV_per_magnetic_atom": -3.2}, {"order": "parallel spins", "energy_meV_per_magnetic_atom": 0}, {"order": "spins opposed in all of the Cr1–Cr2 pairs at 3.58 Å, none at 6.15 Å and none of the Cr1–Cr1 pairs at 6.55 Å", "energy_meV_per_magnetic_atom": 15.1}]}, "ground_state": {"method": "r²SCAN", "program": "dft", "energy_above_hull_meV_per_atom": 24}, "notes_on_the_results": {"notes": ["By their coarse meshes of k-points, the list's energies can be several meV off.", "Another structure of this formula, one from the Materials Project in space group Imma, lies 21 meV per atom below the crystal.", "Spins are parallel out to 3.58 Å, and opposed in all of the Cr1–Cr2 pairs at 6.15 Å and in none of the Cr1–Cr1 pairs at 6.17 Å. The spins form (010) layers 1.8 to 5.3 Å apart, two up and two down.", "This is the lowest state found from 13 collinear starts. The list's distances and energies, per Cr, are from rougher runs with fewer k-points, on the structure relaxed from parallel spins. With the full k-points, and relaxed only where that promised a gain, this state lies 3.4 meV per Cr below parallel spins. Relaxing this order promised next to no gain, so its structure is the one to which the parallel start relaxed. The list leaves out further states, from +0.2 up.", "Without a U, the gap in r²SCAN of a compound with moments on an open d shell can be several times too narrow."]}}